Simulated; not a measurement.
{"property": "XPS core-level shifts at a defect", "host": "rock-salt MgO", "formula": "MgO", "space_group": "Fm-3m", "defect": "B on a site of Mg next to an interstitial H", "symbol": "B_Mg–H_i(+2)", "charge": 2, "series": ["Core-level shifts of B in rock-salt MgO", "Core-level shifts of the host's atoms around a guest on a site of Mg next to an interstitial H in rock-salt MgO"], "method": "Every value is calculated by DFT, and not measured, in the plane-wave PAW program VASP 6.6.1. The cell has 160 sites, on a lattice from r²SCAN in our DFT code, with one mean-value k-point, a cutoff of 410 eV and the PAW files B_GW, H, Mg_GW and O. The start is the lowest state of this charge in an earlier search of many sites, shapes and spins, in r²SCAN and HSE06. Its relaxation is in the meta-GGA r²SCAN, as a closed shell. That state's bonds, charges and core levels are used to choose at most three atoms, within 5.5 Å of the defect. On that structure, r²SCAN, the screened hybrid HSE06 and the GGA PBEsol give each one's binding energy as the difference of two total energies (ΔSCF), without and with a whole core hole. Its electron leaves the cell, the valence electrons relax, and the atoms and the other core electrons are held. The hole has no spin, and there is no spin–orbit coupling. Such an energy holds a constant of the PAW file, so only its shift is given, from a reference in the same supercell. Our own code aligns each cell with the perfect one by its far atoms' core levels, and takes out the potential of a charged defect's images, as Kumagai and Oba's point charges (Phys. Rev. B 89, 195205) in the crystal's calculated static permittivity. Bader charges are from critic2, with the smooth valence density summed in the whole density's basins, so they can differ from all-electron ones. The warm-ups start from neutral atoms' density, which in a charged cell draws a harmless warning from VASP's mixer (BRMIX).", "definitions": "A positive shift is to a higher binding energy. It's that between two peaks of one sample, with one Fermi level, in the limit of few defects. A defect that moves the Fermi level also moves all the peaks together, which isn't counted. A charged defect's own potential is counted, with no screening by free carriers or by a nearby defect of the other sign. The initial-state part is from the Kohn–Sham core level in the ground state, and the screening part is the rest, which is negative where the electrons screen the hole better than at the reference. The final state is the one that an SCF with a closed shell reached, and there are no satellites, widths or intensities. Few atoms lie beside a dilute defect, so a shift doesn't show that its peak could be seen. A small v is a vacancy.", "lab_check": "This method missed its lab check, whose mark was a mean miss of 25%. On 36 shifts of a host's atom with one or two known bonds changed, r²SCAN's mean miss was 0.63 eV, or 56% of the measured shifts' mean size (59% in HSE06 and 52% in PBEsol). Of the 34 that were measured at 0.3 eV or more, it gave 33 the right sign and 1 almost no shift, but it gave the smaller shift of Si–H in silicon the wrong sign. All are lines of O, C, Si, Ge or As, so no metal's line was checked, and none was measured at a lone defect in a bulk crystal. They are of the same bond at a surface, at an interface or in a film, where its strain, screening and charge differ. Our shift was too large in 13 of the 14 where our defect was charged (mostly O–H), and too small in 15 of the 22 where it was neutral. On 6 shifts between two forms of a guest, mostly in heavily doped or implanted samples, r²SCAN's mean miss was 2.55 eV (89%), with every sign right. Most of that miss is from two shifts in SiO₂ between forms of opposite charge, which it made about 2.5 times too large.", "known_error": "In our tests in r²SCAN, a cell about twice as large moved 35 shifts at 16 charged defects by a mean 0.02 eV (1.5% of their mean size) and at most 0.08, and 12 shifts at 6 neutral ones by a mean 0.04 eV (6%) and at most 0.15, at a deep defect in silicon. A cutoff of 600 eV with harder PAW files for the light elements moved 20 shifts by a mean 0.01 eV (0.7%). Like atoms' core levels in the perfect cells differ by up to 0.04 eV, and mostly by under 0.01, so a shift of under 0.1 eV means little. Searching 61 defects again, with three times the random moves, found a lower state at 7 of their 183 stable charges (4%).", "notes": ["H has no core level.", "In our test on one pair of gas molecules, the frozen core of this PAW file for B made the B 1s shift 7% larger than all-electron ΔSCF's in PySCF.", "In our test on one pair of gas molecules, the frozen core of this PAW file for Mg made the Mg 2p shift 13% larger than all-electron ΔSCF's in PySCF."], "lines": [{"line": "B 1s", "atom": "B1", "which": "the defect's own B", "neighbours_in_r²SCAN": "3 O at 1.39 to 1.40 Å and 3 Mg at 2.39 to 2.42 Å", "Bader_charge_in_r²SCAN_e": 2.32, "against": "the line of B_Mg(+1) in the same crystal", "shift_eV": {"r²SCAN": 0.3, "HSE06": 0.29, "PBEsol": 0.3}, "agreement_between_methods": "The three methods agree on the sign. They span 0.01 eV, or 3% of their mean size.", "parts_in_r²SCAN_eV": {"initial_state": 0.29, "screening": 0.01}, "alignment_and_images_included_in_r²SCAN_eV": 0.36, "reference_sites_in_r²SCAN": [{"neighbours": "3 O at 1.41 Å and 3 Mg at 2.44 Å", "Bader_charge_e": 2.34}]}, {"line": "O 1s", "atom": "O3", "which": "an O that is bonded to H, and is on or near a site of its own, 1.0 Å from the nearest part of the defect", "neighbours_in_r²SCAN": "1 H at 0.98 Å and 5 Mg at 2.14 to 2.19 Å", "Bader_charge_in_r²SCAN_e": -1.52, "against": "the line of O in the perfect crystal", "shift_eV": {"r²SCAN": 3.2, "HSE06": 3.21, "PBEsol": 2.98}, "agreement_between_methods": "The three methods agree on the sign. They span 0.23 eV, or 7% of their mean size.", "parts_in_r²SCAN_eV": {"initial_state": 2.74, "screening": 0.46}, "alignment_and_images_included_in_r²SCAN_eV": 0.69, "reference_sites_in_r²SCAN": [{"neighbours": "6 Mg at 2.10 Å", "Bader_charge_e": -1.67}]}, {"line": "Mg 2p", "atom": "Mg13", "which": "the Mg whose bonds the defect changes most, or one of several such, which is on or near a site of its own, 2.4 Å from the nearest part of the defect", "neighbours_in_r²SCAN": "6 O at 1.99 to 2.18 Å and 1 B at 2.42 Å", "Bader_charge_in_r²SCAN_e": 1.66, "against": "the line of Mg in the perfect crystal", "shift_eV": {"r²SCAN": 1.07, "HSE06": 1.06, "PBEsol": 1.03}, "agreement_between_methods": "The three methods agree on the sign. They span 0.04 eV, or 4% of their mean size.", "parts_in_r²SCAN_eV": {"initial_state": 1.08, "screening": -0.01}, "alignment_and_images_included_in_r²SCAN_eV": 0.67, "reference_sites_in_r²SCAN": [{"neighbours": "6 O at 2.10 Å", "Bader_charge_e": 1.67}]}], "structure_in_r²SCAN": {"shape": "One B lies between the sites, with 3 O at 1.39 to 1.40 Å and 3 Mg at 2.39 to 2.42 Å. One H lies between the sites, with 1 O at 0.98 Å. A 6-fold site of Mg is empty, 1.01 Å from the B and 1.23 Å from the H. Those two atoms are 2.11 Å apart.", "largest_force_eV_per_Å": 0.03, "triplet_above_the_closed_shell_at_this_structure_and_k_point_eV": 5.6, "nearest_and_most_shifted_atoms": {"columns": "atom, x, y and z (Å from the defect's middle), Bader charge (e), and initial-state shift (eV; B 1s, Mg 2p and O 1s) from its own site in the perfect crystal, or for one of the defect's own atoms from its reference", "rows": ["B1 0.450 -0.451 0.801 +2.32 +0.29", "H2 -0.332 0.335 -0.995 +0.62 –", "O3 -0.132 0.133 -1.930 -1.52 +2.74", "O4 -0.017 0.016 2.028 -1.66 +2.66", "O5 1.667 0.028 0.293 -1.66 +2.69", "O6 -0.028 -1.669 0.291 -1.66 +2.69", "O7 -2.317 0.120 0.153 -1.63 +0.15", "Mg8 -2.325 0.124 -1.909 +1.67 +0.66", "Mg9 -0.123 2.327 -1.910 +1.67 +0.66", "O10 -0.119 2.319 0.154 -1.63 +0.15", "Mg11 2.108 0.143 2.421 +1.66 +1.06", "Mg12 -0.140 -2.112 2.424 +1.66 +1.05", "Mg13 2.100 -2.104 0.181 +1.66 +1.08", "Mg14 2.005 0.115 -1.951 +1.67 +1.13", "Mg15 -0.115 -2.009 -1.953 +1.67 +1.13", "O16 1.977 -1.980 2.290 -1.66 +0.86"]}, "references": {"B_Mg(+1)": "One B lies 0.91 Å from a 6-fold site of Mg, with 3 O at 1.41 Å and 3 Mg at 2.44 Å."}, "primitive_cell_Å": ["2.1019 -2.1019 0.0000", "-2.1019 0.0000 -2.1019", "2.1019 2.1019 0.0000"], "supercell_matrix": [[1, 4, 5], [-1, -2, 3], [3, -2, -1]], "nearest_image_Å": 12.6}, "run_times": ["r²SCAN relaxation in VASP, with core levels and a triplet's single point, 2 runs (160 to 161 atoms): 355 to 546 s each on 16 vCPUs (AMD EPYC, Intel Xeon).", "r²SCAN relaxation of the perfect cell in VASP, with core levels and Bader charges (160 atoms): 262 s on 16 vCPUs (AMD EPYC).", "r²SCAN single point in VASP, and its Bader charges in critic2, 3 runs (160 to 161 atoms): 145 to 300 s each on 16 vCPUs (AMD EPYC).", "r²SCAN single points without a core hole and with each, in VASP, from a semilocal warm-up, 4 runs (160 to 161 atoms): 244 to 1,028 s each on 16 vCPUs (AMD EPYC, Intel Xeon).", "HSE06 single point without a core hole, in VASP, from a semilocal warm-up, 3 runs (160 to 161 atoms): 462 to 763 s each on 16 vCPUs (AMD EPYC).", "HSE06 single point with a core hole, in VASP, from a semilocal warm-up, 6 runs (160 to 161 atoms): 330 to 730 s each on 16 vCPUs (AMD EPYC, Intel Xeon).", "PBEsol single points without a core hole and with each, in VASP, from a semilocal warm-up, 4 runs (160 to 161 atoms): 109 to 269 s each on 16 vCPUs (AMD EPYC, Intel Xeon).", "PBEsol single point without a core hole, in VASP, from a semilocal warm-up (160 atoms): 59 s on 16 vCPUs (AMD EPYC)."]}